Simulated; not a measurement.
{"material": "amorphous Sn₅₈Ga₂₂Al₂₀ oxide", "nominal_atomic_percent": {"Al": 7.17, "Ga": 7.89, "O": 64.16, "Sn": 20.79}, "how_its_cells_were_made": "The learned potential PET-MAD-S 1.6 cooled 6 melts of about 101 atoms (starting temperature 3200 to 3700 K) at 71 to 81 K/ps, with its pressure corrected to DFT's, to 45% of their starting temperature, and then to 300 K in a few ps. VASP, in r²SCAN+rVV10 without spin, then relaxed each glass's atoms and volume at 0 K. Springs kept the hot anions from pairing. So fast a quench leaves more disorder than a real glass has, and the composition may really crystallise or unmix.", "cell": "Number 1 of 6. One cell's values scatter about the glass's.", "atoms_in_the_cell": {"Al": 8, "Ga": 8, "O": 66, "Sn": 21}, "structure": {"method": "A learned potential's quench, last relaxed in r²SCAN+rVV10 by our DFT code.", "cubic_cell_side_angstrom": 10.731, "positions_angstrom": {"Al": [[0.01, 6.22, 6.43], [7.15, 10.67, 8.33], [7.52, 7.42, 8.58], [10.15, 2.12, 5.43], [1.65, 3.31, 2.94], [5.08, 8.42, 8.58], [2.65, 7.25, 7.25], [6.04, 2.49, 6.55]], "Ga": [[10.34, 4.86, 4.09], [1.33, 2.33, 0.29], [7.82, 2.92, 3.49], [6.5, 4.24, 9.42], [3.1, 4.68, 6.41], [8.91, 7.68, 5.0], [9.37, 3.87, 1.32], [7.71, 9.1, 2.36]], "O": [[10.36, 0.01, 8.13], [3.94, 8.27, 10.01], [7.33, 5.59, 8.26], [2.58, 4.06, 10.59], [10.49, 5.4, 8.07], [9.06, 7.3, 9.48], [2.42, 3.68, 7.8], [7.69, 6.27, 5.07], [9.46, 7.48, 6.78], [8.21, 2.41, 1.69], [6.33, 3.99, 3.38], [2.74, 0.41, 8.05], [2.69, 2.31, 4.28], [5.6, 5.75, 1.71], [6.23, 7.64, 7.33], [1.31, 5.1, 3.37], [9.83, 4.8, 5.83], [2.06, 1.6, 1.96], [5.48, 10.16, 8.29], [5.78, 8.47, 2.13], [8.21, 7.24, 2.42], [7.12, 0.92, 6.81], [10.55, 6.86, 4.5], [0.38, 8.83, 10.08], [4.94, 1.84, 2.08], [1.76, 6.02, 6.25], [4.43, 1.65, 6.66], [7.14, 0.13, 2.65], [9.0, 9.18, 0.99], [2.8, 7.86, 4.33], [6.06, 1.9, 4.73], [0.39, 3.03, 9.52], [8.22, 9.23, 4.33], [6.39, 7.94, 9.85], [5.37, 6.79, 4.36], [0.33, 10.37, 3.05], [5.47, 3.11, 8.27], [0.46, 0.73, 5.46], [3.09, 7.04, 1.48], [2.2, 9.75, 0.74], [0.23, 3.04, 4.17], [5.97, 3.17, 0.16], [10.62, 0.98, 0.1], [4.53, 4.11, 5.44], [3.61, 10.27, 3.01], [3.76, 8.59, 7.34], [1.07, 8.52, 7.29], [5.41, 10.72, 0.24], [4.14, 6.04, 7.1], [8.82, 4.53, 3.11], [3.41, 4.02, 2.5], [8.3, 3.36, 9.2], [3.08, 1.65, 10.33], [0.64, 6.15, 0.11], [0.38, 7.91, 1.84], [2.2, 6.65, 8.88], [9.71, 2.47, 7.14], [5.5, 9.78, 5.12], [0.4, 3.45, 1.53], [8.65, 5.28, 0.5], [5.05, 5.47, 10.03], [7.82, 0.82, 9.74], [7.07, 3.97, 6.32], [2.67, 10.25, 5.49], [8.65, 1.7, 4.58], [8.09, 9.22, 8.15]], "Sn": [[10.02, 8.7, 8.39], [1.26, 10.49, 6.96], [0.17, 10.0, 1.12], [1.64, 7.0, 3.06], [8.8, 4.3, 7.48], [2.04, 7.79, 10.6], [6.91, 5.91, 3.2], [9.56, 7.05, 0.67], [4.57, 2.92, 3.78], [4.37, 4.26, 0.78], [1.24, 4.89, 9.32], [5.15, 7.27, 0.53], [6.67, 1.35, 0.91], [3.68, 0.4, 1.14], [9.61, 1.71, 9.14], [3.62, 2.22, 8.49], [1.91, 0.47, 3.85], [7.21, 0.22, 4.77], [4.3, 10.41, 6.66], [4.55, 8.58, 3.75], [5.97, 5.93, 6.25]]}}, "density": {"method": "The volume that VASP's r²SCAN+rVV10 gave after the learned potential's quench.", "known_error": "It was 4% from the measured density (root mean square) in 45 oxide glasses and dense films.", "g_per_cm3": 5.81}, "thermal_conductivity": {"method": "Calculated by the harmonic theory of Allen and Feldman, in r²SCAN+rVV10 without spin, by our plane-wave PAW DFT code. That relaxed the cell's atoms again at its volume, to 0.003 eV/Å, and found its force constants by perturbation theory, at 500 eV and Γ. They were interpolated to 4×4×4 wavevectors, with the long-ranged forces of the Born charges. A mode's diffusivity sums its couplings to the others by the heat flux, and we gave that sum's delta function a Gaussian's standard deviation of 1.2 meV, which is four spacings of the lower half of the modes. The modes have Bose–Einstein statistics, and the structure is frozen at every temperature. Anharmonicity, the long free paths of sound waves, any electrons' heat and a film's interfaces are left out.", "known_error": "It usually reads low, and it failed its check on films. For about 55 bulk oxide glasses at room temperature, it gave a median 0.8 of the measured value, and 0.65 to 1.1 for eight in ten. About a quarter of those were measured as diffusivities, which we multiplied by our own heat capacities. For 19 oxide and nitride films the median was 0.8 too, but that range was 0.5 to 1.6, and it predicted the changes between one laboratory's films no better than assuming none. In–Zn and In–Ga–Zn oxides read 0.45 to 0.75, and no oxide of Hf or Zr could be checked. Other temperatures are nearly unchecked, and the cold values can be much lower still, as Si₃N₄'s was at 100 K.", "at_300_k_w_per_m_k": 0.876, "along_x_y_and_z_at_300_k_w_per_m_k": [0.893, 0.89, 0.846], "by_temperature_w_per_m_k": {"100 K": 0.438, "150 K": 0.605, "200 K": 0.726, "250 K": 0.813, "300 K": 0.876, "400 K": 0.955, "500 K": 1.0, "600 K": 1.03}}, "dielectric_response": {"method": "Perturbation theory in r²SCAN+rVV10 by our DFT code, on a shifted 2×2×2 mesh, with the ions' part from the harmonic modes at Γ. One soft mode can dominate that part in a cell.", "known_error": "These weren't themselves checked against measurements. In 356 oxide cells both constants were a median 2% above those of a method in VASP, whose static constant erred by about 25% against measured oxides. That one was 1.6 to 1.8 times too high for five of nine films with much La or Zr, and only 0.4 to 0.6 of the four highest measured constants, those of Nb₂O₅, SrTa₂O₆, LaLuO₃ and a bismuth borate.", "electronic_dielectric_constant": 3.92, "static_dielectric_constant": 13.0, "mean_born_charges_e": {"Al": 3.04, "Ga": 3.01, "O": -2.02, "Sn": 4.05}}, "run_times": ["r²SCAN+rVV10 relaxation, perturbation theory with a field and Allen–Feldman sums in our DFT code (103 atoms): 552 s on 16 vCPUs (AMD EPYC)."]}